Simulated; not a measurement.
{"formula": "ScPd5Sn", "space_group": "P4/mmm", "property": "plasma frequency and Fermi velocity", "method": {"name": "r²SCAN", "program": "The DFT code and BoltzTraP2 26.3.1", "known_error": "In our tests on 28 metals, its plasma frequencies missed the measured ones by 13% in the median and were mostly too high, most of all in the magnets Fe and FeSn, at 1.7 and 2.6 times the measured."}, "notes": ["BoltzTraP2 interpolated the bands from 168 irreducible k-points. The sums over the Fermi surface are at 300 K, without spin–orbit coupling. The plasma frequency is Drude's, unscreened. All electrons are taken to have one mean free path λ, which isn't calculated. Correlations that make electrons heavier are left out."], "structure": {"cell": {"a": 4.021, "c": 7.408}, "sites": [["Sc", "1a", 0, 0, 0], ["Pd", "1c", 0.5, 0.5, 0], ["Pd", "4i", 0, 0.5, 0.2642], ["Sn", "1d", 0.5, 0.5, 0.5]], "relaxed_in": "r²SCAN", "starting_structure": "a calculated one from the Alexandria database"}, "values": {"plasma_frequency_eV": 4.13, "rms_fermi_velocity_1e5_m_per_s": 7.32, "resistivity_times_mean_free_path_1e-16_ohm_m2": 22.1, "lowest_plasma_frequency_eV": 4.12, "highest_plasma_frequency_eV": 4.17, "resistivity_times_mean_free_path_along_best_axis_1e-16_ohm_m2": 21.4, "resistivity_times_mean_free_path_along_worst_axis_1e-16_ohm_m2": 22.4}, "ground_state": {"method": "r²SCAN", "program": "dft", "energy_above_hull_meV_per_atom": 11, "magnetic_order": "none"}, "notes_on_the_results": {"notes": ["The plasma frequency is 4.12 eV in the ab plane and 4.17 along c, with a root mean square of 4.13. On their own k-mesh, these sums have 0.21 states per eV and atom at the Fermi level.", "The resistivity times λ is 22.4 × 10⁻¹⁶ Ω m² in the ab plane and 21.4 along c, with a harmonic mean of 22.1."]}, "run_times": {"this_property": ["r²SCAN single point with band energies, 2 runs (7 atoms, 384 k-points): 14 s (bands at 72 k-points) and 16 s (bands at 168 k-points) on 4 vCPUs (Intel Xeon).", "r²SCAN single point with band energies (7 atoms, 384 k-points, bands at 320 k-points): 11 s on 16 vCPUs (AMD EPYC).", "BoltzTraP2, band interpolation and Boltzmann transport, 2 runs (7 atoms, 5 bands): 12 s (72 irreducible k-points) and 12 s (168 irreducible k-points) on 4 vCPUs (AMD EPYC).", "Together these used 6.5 vCPU-minutes."]}}